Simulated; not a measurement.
{"step": "CH3CNCH* → CH3CNC* + H*", "face": "δ-Ni₂Si(100)", "about": "Part of a network of reactions for the thermal atomic layer deposition of Ni2Si on itself. The slab was cut from the crystal at rev-vdW-DF2's lattice (a = 5.016, b = 3.715, c = 7.040 Å), and is 6.9 Å thick, with its lowest 44% of atoms held and Ni outermost. In rev-vdW-DF2 it had the lowest surface energy, by only 1 to 3%, of 57 endings of 9 low-index faces that aren't polar, each in its smallest cell, at chemical potentials midway between those of the film's equilibria with its two neighbouring solids. In rev-vdW-DF2's tests of this slab with Cl, CO and an adatom, a finer k-mesh than the energies' moved an energy of adsorption by up to 0.007 eV (0.5%), a wider cell (where the site was the same) by 0.009 eV (0.7%), and more held layers by 0.07 eV (5.0%), where the percentages are of those energies' mean size. The film is taken to be this form of the crystal, though it may grow in another, or be amorphous.", "method": "Plane-wave PAW DFT in our DFT code. rev-vdW-DF2 made the structures and vibrations, from starts that learned potentials proposed, and r²SCAN+rVV10, optB88-vdW and RPBE are single points on those structures. optB88-vdW is close kin to rev-vdW-DF2, so their agreement shows little, and RPBE has no dispersion, so it binds large fragments too weakly. A star marks what is adsorbed. Each fragment is alone in its cell on a clean face, where a film that grows is crowded and rough. Energies are electronic, with no zero-point energy unless they say so. The slab is Ni48Si24, with its lowest 32 atoms held, in a cell of 1.05 nm² by 22.5 Å, with a dipole correction. Its k-mesh is 2×2 shifted for structures and 3×3 for energies, which are extrapolated from a Gaussian smearing of 0.2 eV. Each energy had a search for lower electronic states. rev-vdW-DF2's also tested for a magnet, and the other methods have spin only where it found one. Wavenumbers are with the slab held still, so by the reduced mass the stretch of a bond to one of its atoms is too low, by up to about half where that atom is much the lighter. Reactants and products are each at their lowest found, and apart, from runs that aren't among those timed here. Atoms count as bonded within 1.22 times the sum of their covalent radii plus 0.1 Å, and hollows of different stacking aren't told apart.", "search": "The learned potential PET-MAD began 18 scans and 40 guesses with the bonds half made, and refined the lowest, which it also tried at 24 other places. Another learned potential climbed from 32 copies of the lowest tops. DFT tried 3 of the lowest paths, and a lower one may exist. Moves between sites and conformers are taken to be faster than the step. One calculator jumped between all these structures, which is the likely cause of any warning on its trajectory's energy.", "known_errors": ["Against 15 barriers of small molecules on Ru, Rh, Ir and NiAl, derived from measurements (three are those of functionals that match molecular beams, one of them RPBE), the mean absolute error was 0.41 eV (46% of the mean size) in rev-vdW-DF2, 0.50 (55%) in r²SCAN+rVV10, 0.35 (39%) in optB88-vdW and 0.16 (18%) in RPBE. On average rev-vdW-DF2 put the 7 from the gas 0.56 eV (77%) too low, the 5 splittings on the surface 0.29 eV (31%) too low and the 3 recombinations 0.28 eV (22%) too high. In rev-vdW-DF2, 29 differences between them of over 0.2 eV (0.87 on average) were 58% off, and 86% had the right sign. So rev-vdW-DF2 missed our pass mark (0.2 eV and 25%, with differences under 50% off and 85% right in sign). RPBE met it. Trends between faces are barely tested. No measured case had a halogen, a precursor or a large ligand, or was on Mo or a silicide.", "A random 162 steps were searched again on PET-MAD alone, about three times as hard and from another seed. In rev-vdW-DF2 its top was over 0.1 eV lower (about 14% of a typical barrier) in 24, and that much higher in 11. Only 10 of the lower ones were converged saddles that lead to the products, and those were at most 0.5 eV lower.", "As a test of the program alone, VASP made r²SCAN+rVV10 single points on the same structures for 1099 steps of smaller fragments without spin. Its barriers differed from our DFT code's by a mean 0.004 eV (0.6% of their mean size), and by at most 0.03."], "outcome": "The top is a saddle that was converged on DFT's forces, with a negative curvature along its mode. DFT relaxations from its two sides gave the structures before and after it. Those could stop at 0.05 eV/Å, so either may be a shelf and no true minimum.", "top_above_the_reactants_eV": {"rev-vdW-DF2": 0.58, "r²SCAN+rVV10": 0.59, "optB88-vdW": 0.71, "RPBE": 0.74, "range": "0.16 eV, 24% of their mean size (0.13 eV without RPBE)"}, "reaction_energy_eV": {"rev-vdW-DF2": 0.18, "r²SCAN+rVV10": -0.01, "optB88-vdW": 0.36, "RPBE": 0.4, "range": "0.41 eV, 173% of their mean size (0.37 eV without RPBE)", "signs": "too near zero to tell"}, "rates": {"about": "By transition-state theory, at kT/h over the highest in free energy of the top and the two sides, with no tunnelling, diffusion or count of equivalent paths. Where two fragments meet, a constant is per site, and is to be multiplied by both coverages. The adsorbate's atoms vibrate harmonically on a rigid slab, with imaginary modes and those under 50 cm⁻¹ raised to that, which understates the entropy of what is loosely bound.", "°C": [200, 300, 400], "forward": {"rev-vdW-DF2_zero_point_change_to_the_top_eV": -0.15, "rev-vdW-DF2_prefactor_over_the_top_at_300_°C_per_s": "2.6e+12", "log10_rate_constant_per_s": {"rev-vdW-DF2": [7.8, 8.6, 9.3], "r²SCAN+rVV10": [7.7, 8.6, 9.2], "optB88-vdW": [6.4, 7.5, 8.3], "RPBE": [6.0, 7.2, 8.0], "range": [1.8, 1.4, 1.3], "range_without_RPBE": [1.4, 1.1, 1.0]}}, "backward": {"rev-vdW-DF2_zero_point_change_to_the_top_eV": -0.03, "rev-vdW-DF2_prefactor_over_the_top_at_300_°C_per_s": "1.7e+13", "log10_rate_constant_per_s": {"rev-vdW-DF2": [9.2, 10.0, 10.5], "r²SCAN+rVV10": [7.1, 8.2, 9.0], "optB88-vdW": [9.7, 10.4, 10.9], "RPBE": [9.9, 10.5, 11.0], "range": [2.8, 2.3, 2.0], "range_without_RPBE": [2.6, 2.2, 1.9]}}}, "in_rev-vdW-DF2": {"apart": {"CH3CNCH*": "C to 1 Ni (×2)", "CH3CNC*": "C to 3 Ni and 1 Si; N to 1 Ni; C to 1 Ni and 1 Si", "H*": "H to 2 Ni"}, "along_the_path": {"before": {"eV_against_the_top_on_the_structures_mesh": -0.46, "parting_C1–H2_Å": 1.11, "bonded": "C to 2 Ni (×2)"}, "top": {"eV_against_the_top_on_the_structures_mesh": 0.0, "parting_C1–H2_Å": 1.68, "bonded": "C to 2 Ni (×2); H to 1 Ni"}, "after": {"eV_against_the_top_on_the_structures_mesh": -0.37, "parting_C1–H2_Å": 2.85, "bonded": "C to 2 Ni (×2); H to 1 Ni and 1 Si"}}, "at_the_top": {"bonds_to_the_slab_Å": {"C1–Ni(s)": [1.85, 1.94], "H2–Ni(s)": [1.5], "C4–Ni(s)": [1.99, 2.08]}, "own_bonds_Å": {"C1–N3": 1.27, "N3–C4": 1.33, "C4–C5": 1.51, "C5–H6": 1.1, "C5–H7": 1.1, "C5–H8": 1.1}, "bader_charge_e": -0.6, "bader_charges_e": {"C1": 0.36, "H2": -0.05, "N3": -1.3, "C4": 0.29, "C5": 0.03, "H6": 0.03, "H7": 0.02, "H8": 0.01}, "work_function_eV": {"clean": 4.95, "with_it": 4.78}, "d_band_centre_of_the_bonded_atoms_when_clean_eV": -1.48, "largest_move_of_a_slab_atom_Å": 0.64, "wavenumbers_cm-1": "670i 105 127 170 208 241 304 325 374 404 510 555 908 945 1053 1232 1337 1416 1419 1503 1871 2925 2978 3033", "structure_Å": "C1 0.00 0.00 1.01; H2 -1.45 -0.60 1.59; N3 0.89 -0.66 1.63; C4 1.99 -1.35 1.34; C5 2.88 -1.72 2.50; H6 3.29 -0.80 2.96; H7 2.31 -2.26 3.27; H8 3.72 -2.34 2.17; Ni(s) 0.18 1.38 -0.35; Ni(s) -1.60 -0.29 0.13; Ni(s) 2.87 -1.09 -0.43; Ni(s) 1.24 -2.81 0.07"}}, "run_times": ["a search for a fragment's poses with the learned potential PET-MAD (80 atoms): 502 s on 16 vCPUs (AMD EPYC).", "a search for a step's saddles with the learned potential PET-MAD (80 atoms): 688 s on 16 vCPUs (AMD EPYC).", "rev-vdW-DF2 search for a saddle and its ends in our DFT code, with the learned potential PET-MAD choosing the steps (80 atoms): 2,265 s on 16 vCPUs (Intel Xeon).", "rev-vdW-DF2 relaxation of a slab in our DFT code (72 atoms): 23 s on 16 vCPUs (AMD EPYC).", "rev-vdW-DF2 single point on a slab in our DFT code, with a search for lower electronic states, 3 runs (72 to 80 atoms): 21 to 373 s each on 16 vCPUs (AMD EPYC, Intel Xeon).", "r²SCAN+rVV10 single point on a slab in our DFT code, with a search for lower electronic states, 2 runs (72 to 80 atoms): 89 to 142 s each on 16 vCPUs (AMD EPYC).", "optB88-vdW single point on a slab in our DFT code, with a search for lower electronic states, 2 runs (72 to 80 atoms): 32 to 46 s each on 16 vCPUs (AMD EPYC).", "RPBE single point on a slab in our DFT code, with a search for lower electronic states, 2 runs (72 to 80 atoms): 26 to 32 s each on 16 vCPUs (AMD EPYC).", "searches for saddles and their ends with a learned potential, and not DFT (80 atoms): 7 s on one shared H100.", "rev-vdW-DF2 force constants of an adsorbate by finite differences in our DFT code, 2 runs (80 atoms): 299 to 461 s each on 16 vCPUs (AMD EPYC, Intel Xeon)."]}